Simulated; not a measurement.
{"formula": "MgSb2O4", "space_group": "P4_2/mbc", "property": "effective masses", "method": {"name": "r²SCAN without spin–orbit coupling or phonons, as the bare bands' conductivity masses, averaged over each edge's carriers at 300 K", "program": "The DFT code and BoltzTraP2 26.3.1", "known_error": "In our tests against HSE06 with spin–orbit coupling, r²SCAN's mean masses were 8% off for the electrons of 12 semiconductors and 13% off for the holes of nine, which were mostly too light."}, "notes": ["A carrier's mass is the harmonic mean over directions.", "The distance to the next band is the least at one k-point, among the states within 0.1 eV of the edge.", "Spin–orbit coupling on its heavy atoms can change the masses markedly.", "The remaining notes are on the crystal's structure and ground state.", "The gap in r²SCAN is typically 20 to 30% too narrow, by our tests."], "structure": {"cell": {"a": 8.506, "c": 5.957}, "sites": [["Mg", "4d", 0, 0.5, 0.25], ["Sb", "8h", 0.1651, 0.1751, 0], ["O", "8g", 0.1773, 0.6773, 0.25], ["O", "8h", 0.1341, 0.4002, 0]], "relaxed_in": "r²SCAN", "starting_structure": "a calculated one from the Materials Project"}, "values": {"electron_mass_mₑ": 1.0, "electron_masses_by_direction_mₑ": {"in the ab plane": 3.6, "along c": 0.42}, "electron_density_of_states_mass_mₑ": 1.9, "effective_density_of_conduction_states_at_300_K_per_cm3": 6.5e+19, "conduction_bottom_at": "Γ", "distance_to_the_next_conduction_band_eV": 0.14, "hole_mass_mₑ": 2.2, "hole_masses_by_direction_mₑ": {"in the ab plane": 2.4, "along c": 1.9}, "hole_density_of_states_mass_mₑ": 4.6, "effective_density_of_valence_states_at_300_K_per_cm3": 2.4e+20, "valence_top_at": "Γ", "distance_to_the_next_valence_band_eV": 0.0}, "ground_state": {"method": "r²SCAN", "program": "dft", "energy_above_hull_meV_per_atom": 0, "magnetic_order": "none"}, "notes_on_the_results": {"notes": ["Two bands meet at the valence top."]}, "run_times": {"this_property": ["r²SCAN single point with band energies, 6 runs (28 atoms, 24 k-points): from 9 s (bands at 24 k-points) to 60 s (bands at 135 k-points) on 16 vCPUs, summing to 2.8 min.", "r²SCAN single point with band energies (28 atoms, 24 k-points, bands at 1 k-point): 9 s on 4 vCPUs (AMD EPYC).", "BoltzTraP2, band interpolation and Boltzmann transport (28 atoms, 5 bands, 610 irreducible k-points): 12 s on 4 vCPUs (Intel Xeon).", "Together these used 46 vCPU-minutes."]}}